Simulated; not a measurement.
{"material": "Sc(0001) on B-ended Ta₂B(001) (CuAl₂ structure)", "family": "metal films on borides", "design": {"metal": "Sc(0001)", "substrate": "Ta2B(001):B"}, "interface": "Sc(0001) on B-ended Ta₂B(001) (CuAl₂ structure)", "metal_structure": "hcp", "model": "A clean film on a clean face, at 0 K. It is strained to a common cell with at least six of its atoms to a layer, and never to a smaller one or a multiple of that, even where the two lattices match, so it usually meets the face at many different sites. The work of adhesion is the work to part them, or twice the metal's surface energy if that is less. The contact angle follows from it by the Young–Dupré equation.", "method": "r²SCAN+rVV10 with PAW at 450 eV, in the DFT code. The learned potential PET-MAD searched for the face's reconstruction and the film's placing, and DFT relaxed the lowest that it found, with the ceramic's lower half held and the film's outer layers rigid. There is no dipole correction. Each material's crystal and surface energy, and an insulator's band edges, were calculated once beforehand, and aren't among this design's timed runs.", "check_against_measurements": {"summary": "The work of adhesion was compared with published wetting, mostly read at second hand (Samsonov 1973, Passerone 2006 and 2007, and others). Nearly all is of liquid drops, whose works were divided by 0.78, the median ratio of the liquids' measured tensions to the calculated surface energies. On 18 pairs, changes were 1.21 J/m² off, against 1.36 for predicting none. All 18 were calculated to wet fully, though 13 were measured at over 90°, perhaps on oxidised faces. Each value is then twice the metal's surface energy, whatever the substrate. With one disputed pair, Cu on TiB₂, the method is no better than predicting no change. The height is unchecked. Those pairs are all on TiB₂, ZrB₂ and HfB₂, so the other borides are unchecked, as are films of Sb, Bi and compounds.", "properties": {"work of adhesion": {"bar": "missed, with an error in a change of 1.21 J/m² where at most 0.45 was allowed, and 55% of signs right where 80% were needed", "least_change_taken_as_resolved": "1.3 J/m²"}}}, "warnings": ["This face's ending names its highest atoms, or an ionic crystal's highest cation, which needn't make up its whole outer plane."], "work_of_adhesion_J_per_m2": 3.0, "work_to_part_J_per_m2": 3.82, "work_to_part_before_sides_relax_J_per_m2": 4.21, "work_to_part_by_PET_MAD_J_per_m2": 3.63, "given_back_as_sides_relax_J_per_m2": {"film": 0.15, "ceramic": 0.25}, "contact_angle_degrees": 0, "metal_surface_energy_J_per_m2": 1.5, "ceramic_surface_energy_mean_of_both_faces_J_per_m2": 3.34, "first_layer_above_highest_ceramic_atom_angstrom": 1.72, "first_layer_to_nearest_ceramic_atom": {"Sc–Ta": {"least_angstrom": 2.75, "mean_angstrom": 2.87, "film_atoms": 10, "film_atoms_near_the_least": 10, "near_means_within_angstrom": 0.35}, "Sc–B": {"least_angstrom": 2.45, "mean_angstrom": 2.53, "film_atoms": 10, "film_atoms_near_the_least": 10, "near_means_within_angstrom": 0.35}}, "in_the_top_angstrom_of_a_cell_of_the_bare_face": "2 B and 4 Ta", "area_angstrom2": 100.1, "film_principal_strains": [0.0441, 0.0047], "angle_as_laid_between_film_shortest_in_plane_bond_and_face_shortest_repeat_degrees": 0.0, "k_mesh": [5, 2, 1], "crystals": ["Ta₂B is indexed in I4/mcm, with a = 5.775 Å, c = 4.853 Å, as DFT relaxed it. It started from the Crystallography Open Database's entry 1511330, which PET-MAD relaxed first."], "structure_relaxed_by_PET_MAD": {"cell_angstrom": [[5.775, 0.0, 0.0], [0.0, 17.326, 0.0], [0.0, 0.0, 28.751]], "elements": ["Ta", "Ta", "Ta", "Ta", "Ta", "Ta", "Ta", "Ta", "Ta", "Ta", "Ta", "Ta", "B", "B", "B", "B", "B", "B", "Ta", "Ta", "Ta", "Ta", "Ta", "Ta", "Ta", "Ta", "Ta", "Ta", "Ta", "Ta", "B", "B", "B", "B", "B", "B", "Ta", "Ta", "Ta", "Ta", "Ta", "Ta", "Ta", "Ta", "Ta", "Ta", "Ta", "Ta", "B", "B", "B", "B", "B", "B", "Ta", "Ta", "Ta", "Ta", "Ta", "Ta", "Ta", "Ta", "Ta", "Ta", "Ta", "Ta", "B", "B", "B", "B", "B", "B", "Sc", "Sc", "Sc", "Sc", "Sc", "Sc", "Sc", "Sc", "Sc", "Sc", "Sc", "Sc", "Sc", "Sc", "Sc", "Sc", "Sc", "Sc", "Sc", "Sc", "Sc", "Sc", "Sc", "Sc", "Sc", "Sc", "Sc", "Sc", "Sc", "Sc", "Sc", "Sc", "Sc", "Sc", "Sc", "Sc", "Sc", "Sc", "Sc", "Sc"], "positions_angstrom": [[4.829, 1.934, 5.5], [4.829, 7.709, 5.5], [4.829, 13.484, 5.5], [0.947, 3.842, 5.5], [0.947, 9.617, 5.5], [0.947, 15.392, 5.5], [1.934, 0.948, 5.5], [1.934, 6.723, 5.5], [1.934, 12.498, 5.5], [3.841, 4.83, 5.501], [3.841, 10.606, 5.501], [3.841, 16.381, 5.501], [2.888, 2.888, 6.632], [2.888, 8.663, 6.632], [2.888, 14.438, 6.632], [0.0, 0.001, 6.638], [0.0, 5.776, 6.638], [0.0, 11.551, 6.638], [1.92, 4.808, 7.89], [1.92, 10.583, 7.89], [1.92, 16.358, 7.89], [4.807, 3.856, 7.889], [4.807, 9.631, 7.889], [4.807, 15.406, 7.889], [3.855, 0.968, 7.889], [3.855, 6.743, 7.889], [3.855, 12.519, 7.889], [0.968, 1.92, 7.89], [0.968, 7.696, 7.89], [0.968, 13.471, 7.89], [0.0, 0.0, 9.082], [0.0, 5.775, 9.082], [0.0, 11.55, 9.082], [2.888, 2.888, 9.082], [2.888, 8.663, 9.082], [2.888, 14.438, 9.082], [4.797, 1.919, 10.376], [4.785, 7.665, 10.36], [4.82, 13.494, 10.307], [0.981, 3.858, 10.377], [0.95, 9.608, 10.3], [0.99, 15.436, 10.365], [1.905, 0.987, 10.382], [1.911, 6.728, 10.35], [1.92, 12.539, 10.315], [3.871, 4.79, 10.383], [3.851, 10.568, 10.312], [3.865, 16.374, 10.355], [2.888, 2.891, 11.76], [2.869, 8.653, 11.639], [2.905, 14.447, 11.659], [5.778, -0.005, 11.738], [5.774, 5.777, 11.731], [5.772, 11.549, 11.568], [1.951, 4.863, 12.829], [1.9, 10.588, 12.639], [1.902, 16.292, 12.89], [4.816, 3.863, 12.883], [4.738, 9.694, 12.757], [4.863, 15.338, 12.735], [3.826, 0.92, 12.811], [3.877, 6.818, 12.875], [3.866, 12.505, 12.647], [0.964, 1.913, 12.871], [0.913, 7.764, 12.717], [1.029, 13.398, 12.769], [5.726, -0.027, 13.638], [5.818, 5.813, 13.618], [5.771, 11.537, 13.506], [2.885, 2.885, 13.655], [2.803, 8.719, 13.604], [2.966, 14.38, 13.581], [1.286, 3.759, 15.416], [4.471, 2.026, 15.404], [1.583, 7.054, 15.352], [4.206, 5.288, 15.453], [1.488, 10.565, 15.344], [4.402, 8.755, 15.457], [1.375, 14.408, 15.456], [4.368, 12.575, 15.348], [1.539, 17.808, 15.459], [4.187, 16.072, 15.368], [2.387, 5.48, 18.111], [5.287, 3.744, 18.131], [2.397, 8.94, 18.033], [5.297, 7.19, 18.08], [2.403, 12.424, 18.016], [5.303, 10.702, 18.01], [2.393, 15.934, 18.089], [5.258, 14.183, 18.052], [2.412, 2.056, 18.125], [5.287, 17.648, 18.102], [1.468, 3.775, 20.659], [4.355, 2.042, 20.659], [1.468, 7.24, 20.659], [4.355, 5.507, 20.659], [1.468, 10.705, 20.659], [4.355, 8.972, 20.659], [1.468, 14.17, 20.659], [4.355, 12.438, 20.659], [1.468, 17.635, 20.659], [4.355, 15.903, 20.659], [2.43, 5.507, 23.251], [5.318, 3.775, 23.251], [2.43, 8.972, 23.251], [5.318, 7.24, 23.251], [2.43, 12.438, 23.251], [5.318, 10.705, 23.251], [2.43, 15.903, 23.251], [5.318, 14.17, 23.251], [2.43, 2.042, 23.251], [5.318, 17.635, 23.251]]}, "structure_relaxed_by_DFT": {"cell_angstrom": [[5.775, 0.0, 0.0], [0.0, 17.326, 0.0], [0.0, 0.0, 28.751]], "elements": ["Ta", "Ta", "Ta", "Ta", "Ta", "Ta", "Ta", "Ta", "Ta", "Ta", "Ta", "Ta", "B", "B", "B", "B", "B", "B", "Ta", "Ta", "Ta", "Ta", "Ta", "Ta", "Ta", "Ta", "Ta", "Ta", "Ta", "Ta", "B", "B", "B", "B", "B", "B", "Ta", "Ta", "Ta", "Ta", "Ta", "Ta", "Ta", "Ta", "Ta", "Ta", "Ta", "Ta", "B", "B", "B", "B", "B", "B", "Ta", "Ta", "Ta", "Ta", "Ta", "Ta", "Ta", "Ta", "Ta", "Ta", "Ta", "Ta", "B", "B", "B", "B", "B", "B", "Sc", "Sc", "Sc", "Sc", "Sc", "Sc", "Sc", "Sc", "Sc", "Sc", "Sc", "Sc", "Sc", "Sc", "Sc", "Sc", "Sc", "Sc", "Sc", "Sc", "Sc", "Sc", "Sc", "Sc", "Sc", "Sc", "Sc", "Sc", "Sc", "Sc", "Sc", "Sc", "Sc", "Sc", "Sc", "Sc", "Sc", "Sc", "Sc", "Sc"], "positions_angstrom": [[4.829, 1.934, 5.5], [4.829, 7.709, 5.5], [4.829, 13.484, 5.5], [0.947, 3.842, 5.5], [0.947, 9.617, 5.5], [0.947, 15.392, 5.5], [1.934, 0.948, 5.5], [1.934, 6.723, 5.5], [1.934, 12.498, 5.5], [3.841, 4.83, 5.501], [3.841, 10.606, 5.501], [3.841, 16.381, 5.501], [2.888, 2.888, 6.632], [2.888, 8.663, 6.632], [2.888, 14.438, 6.632], [0.0, 0.001, 6.638], [0.0, 5.776, 6.638], [0.0, 11.551, 6.638], [1.92, 4.808, 7.89], [1.92, 10.583, 7.89], [1.92, 16.358, 7.89], [4.807, 3.856, 7.889], [4.807, 9.631, 7.889], [4.807, 15.406, 7.889], [3.855, 0.968, 7.889], [3.855, 6.743, 7.889], [3.855, 12.519, 7.889], [0.968, 1.92, 7.89], [0.968, 7.696, 7.89], [0.968, 13.471, 7.89], [0.0, 0.0, 9.082], [0.0, 5.775, 9.082], [0.0, 11.55, 9.082], [2.888, 2.888, 9.082], [2.888, 8.663, 9.082], [2.888, 14.438, 9.082], [4.802, 1.927, 10.332], [4.789, 7.673, 10.318], [4.821, 13.491, 10.282], [0.978, 3.85, 10.331], [0.956, 9.612, 10.283], [0.986, 15.431, 10.318], [1.907, 0.978, 10.334], [1.922, 6.725, 10.316], [1.922, 12.528, 10.288], [3.871, 4.799, 10.333], [3.855, 10.573, 10.288], [3.858, 16.379, 10.315], [2.892, 2.89, 11.658], [2.877, 8.656, 11.573], [2.901, 14.451, 11.572], [5.774, 0.004, 11.643], [5.781, 5.775, 11.636], [5.774, 11.552, 11.513], [1.972, 4.864, 12.736], [1.927, 10.602, 12.611], [1.902, 16.304, 12.814], [4.823, 3.862, 12.799], [4.758, 9.684, 12.73], [4.873, 15.346, 12.655], [3.811, 0.917, 12.726], [3.882, 6.807, 12.815], [3.852, 12.505, 12.617], [0.962, 1.92, 12.793], [0.904, 7.761, 12.646], [1.022, 13.42, 12.728], [5.724, 0.0, 13.609], [5.832, 5.786, 13.579], [5.778, 11.549, 13.464], [2.892, 2.888, 13.626], [2.802, 8.686, 13.563], [2.966, 14.42, 13.519], [1.252, 3.791, 15.324], [4.551, 1.981, 15.312], [1.576, 7.094, 15.285], [4.147, 5.243, 15.376], [1.458, 10.544, 15.318], [4.382, 8.765, 15.427], [1.376, 14.391, 15.421], [4.37, 12.539, 15.328], [1.634, 17.853, 15.374], [4.238, 16.031, 15.294], [2.348, 5.482, 18.032], [5.26, 3.733, 18.043], [2.344, 8.93, 17.968], [5.251, 7.171, 18.022], [2.344, 12.428, 17.974], [5.235, 10.705, 17.971], [2.381, 15.945, 18.016], [5.213, 14.192, 17.996], [2.398, 2.071, 18.025], [5.281, 17.635, 17.992], [1.47, 3.768, 20.557], [4.358, 2.035, 20.557], [1.47, 7.233, 20.557], [4.358, 5.5, 20.557], [1.47, 10.698, 20.557], [4.358, 8.965, 20.557], [1.47, 14.163, 20.557], [4.358, 12.431, 20.557], [1.47, 17.628, 20.557], [4.358, 15.896, 20.557], [2.433, 5.5, 23.15], [5.32, 3.768, 23.15], [2.433, 8.965, 23.15], [5.32, 7.233, 23.15], [2.433, 12.431, 23.15], [5.32, 10.698, 23.15], [2.433, 15.896, 23.15], [5.32, 14.163, 23.15], [2.433, 2.035, 23.15], [5.32, 17.628, 23.15]]}, "work_of_adhesion_is_capped": "The calculated work to part is larger than the metal's own work of cohesion, so the work of adhesion is the latter. The work to part is the interface's, and a margin of under about 0.1 J/m² doesn't settle which would break first.", "notes_on_the_results": {"warnings": ["The ceramic's top, from which the height is taken, is at its highest B, and 0.24 Å above the bare face's. Of the atoms in its outer 1 Å, 5 of 6 B have risen by 0.13 to 0.24 Å and 2 of 12 Ta have sunk by 0.12 to 0.13 Å. The rest have kept their heights within 0.1 Å."]}, "run_times": ["search of a film's placings with PET-MAD (112 atoms): 68 s on 16 vCPUs (AMD EPYC).", "r²SCAN+rVV10 relaxation of a slab, 5 runs (40 to 112 atoms): 42 to 447 s each on 16 vCPUs (AMD EPYC, Intel Xeon)."]}